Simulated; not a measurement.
{"formula": "MoSeS", "space_group": "P-3m1", "property": "point defect", "of": {"defect": "Mo vacancy"}, "method": {"name": "r²SCAN+rVV10 supercell at one k-point, searched from several starting structures in PBEsol, corrected for its size, and set against HSE06's band edges", "program": "VASP 6.6.1, with our DFT code for the band edges and the permittivity, and pydefect 0.10.1 for the correction"}, "notes": ["Charges from +2 to −4 were calculated, in a supercell of 54 atoms whose images lie 9.7 Å apart. There, at one mean-value k-point, away from Γ, VASP relaxed 49 defect structures with PBEsol, and then, with r²SCAN+rVV10, the best at each charge that the defect held. A relaxation stops, often at its first step in the second functional, once it is predicted to gain under 4 meV more in the first or 8 meV in the second, and that gain is counted. One that runs out of steps may have up to 50 meV left. The size correction (after Kumagai and Oba) uses a static permittivity of 6.3 to 15.8 by axis."], "caution": "Some of these results are doubtful; see the notes after them.", "structure": {"cell": {"a": 3.238, "c": 12.775}, "sites": [["Mo", "2d", "1/3", "2/3", 0.2401], ["Se", "2d", "1/3", "2/3", 0.6276], ["S", "2d", "1/3", "2/3", 0.8791]], "relaxed_in": "r²SCAN+rVV10", "starting_structure": "a calculated one from the Open Quantum Materials Database"}, "values": {"host_band_gap_eV": 1.26, "stable_charges": [1, 0, -1, -2, -3], "transition_levels": [{"charges": "+1/0", "above_valence_band_eV": 0.01, "below_conduction_band_eV": 1.25}, {"charges": "0/-1", "above_valence_band_eV": 0.38, "below_conduction_band_eV": 0.88}, {"charges": "-1/-2", "above_valence_band_eV": 0.85, "below_conduction_band_eV": 0.41}, {"charges": "-2/-3", "above_valence_band_eV": 1.19, "below_conduction_band_eV": 0.07}], "formation_energy_with_fermi_level_at_valence_band_top_eV": {"+1": 4.12, "0": 4.14, "-1": 4.52, "-2": 5.38, "-3": 6.57, "-4": 7.96}, "formation_energy_with_fermi_level_in_mid_gap_eV": 3.89, "growth_for_these_energies": {"favours_the_defect": "most", "chemical_potentials_from_elements_at_0_K_eV": {"Mo": -2.27}, "in_equilibrium_with": ["the phases into which the crystal would decompose, in its place", "elemental Se", "solid MoS₂ from the Materials Project", "solid Mo₃Se₄S₂ from our own calculations"]}, "opposite_growth": {"chemical_potentials_from_elements_at_0_K_eV": {"Mo": 0.0}, "in_equilibrium_with": ["the phases into which the crystal would decompose, in its place", "elemental Mo"], "adds_to_formation_energy_eV": 2.27}, "unpaired_electrons": {"+1": 1, "0": null, "-1": null, "-2": null, "-3": null}, "capture_of_a_carrier": {"charge_before": -2, "captures": "hole", "zero_phonon_line_eV": 0.86, "relaxation_energy_eV": 0.09, "mean_phonon_energy_meV": 18, "huang_rhys_factor": 5.1, "classical_barrier_to_nonradiative_capture_eV": 1.56, "emission_peak_if_radiative_eV": 0.76, "emission_width_at_300_K_eV": 0.17}}, "ground_state": {"method": "r²SCAN+rVV10", "program": "our DFT code", "energy_above_hull_meV_per_atom": 10, "magnetic_order": "none"}, "notes_on_the_results": {"notes": ["Aligned by the mean electrostatic potential, HSE06's valence-band top lies 0.25 eV below r²SCAN+rVV10's, and its conduction-band bottom 0.18 eV above r²SCAN+rVV10's, whose gap is 0.83 eV with the supercell's settings. Unless it is said below, a deep level stays put while those edges move, so its depth changes by that edge's shift.", "At a charge of −3, with three unpaired electrons and 80% of the atoms' spin on six Mo, its 3 nearest S (at first 2.41 Å away) move by up to 0.1 Å outwards and 0.2 Å inwards, and its 3 nearest Se (at first 2.52 Å away) move by under 0.05 Å on average. At a charge of −2, with two unpaired electrons and 59% of the atoms' spin on three Mo, its 3 nearest S (at first 2.41 Å away) move by up to 0.1 Å outwards and 0.2 Å inwards, and its 3 nearest Se (at first 2.52 Å away) move by up to 0.1 Å outwards and 0.1 Å inwards. At a charge of −1, with three unpaired electrons and 67% of the atoms' spin on three Mo, one Se and one S, its 3 nearest S (at first 2.41 Å away) move by up to 0.1 Å outwards and 0.1 Å inwards, and its 3 nearest Se (at first 2.52 Å away) move about 0.05 Å inwards. At a charge of 0, with two unpaired electrons and 74% of the atoms' spin on two Mo, two S and one Se, its 3 nearest S (at first 2.41 Å away) move about 0.05 Å outwards, and its 3 nearest Se (at first 2.52 Å away) move by up to 0.1 Å outwards and 0.3 Å inwards. At a charge of +1, with one unpaired electron and 32% of the atoms' spin on one S, its 3 nearest S (at first 2.41 Å away) move about 0.05 Å outwards, and its 3 nearest Se (at first 2.52 Å away) move by up to 0.1 Å outwards and 0.3 Å inwards.", "At a charge of +2 it or the atoms near it can rearrange, but the best such structure that was found misses being stable by 0.48 eV where it comes nearest: its 3 nearest S (at first 2.41 Å away) move by up to 0.1 Å outwards and 0.4 Å inwards, and its 3 nearest Se (at first 2.52 Å away) move by up to 0.6 Å inwards, and one S and one Se have formed a bond of 2.28 Å.", "These energies put the crystal 10 meV per atom above its competing phases of other formulas, which is within the functional's error, so it is taken as level with them, which narrows the chemical potentials' range or fixes them.", "At a charge of −2 the defect can capture a hole from the valence-band top, which frees 0.86 eV. The atoms then move, by 2.6 amu^½ Å in mass-weighted distance, and give 0.09 eV to phonons, so the emission peaks at 0.76 eV. By the forces that set off that motion, the phonons' mean energy is 18 meV, and so the Huang–Rhys factor is 5.1. That makes the band 0.10 eV wide at half its height in the cold, and 0.17 eV at 300 K. The two states' parabolas cross 1.6 eV up, which is the classical barrier to capture without light. Any error in HSE06's gap passes into these energies. Stiff modes rule the phonons' mean energy, so the Huang–Rhys factor is a lower bound. In our tests in GaN, this method's emission peaks were 0.15 to 0.9 eV too low.", "At a charge of −2 or above, the vacancy's holes can bond the anions around it in many ways. So further starting structures brought those anions together, or moved one towards the empty site. The most promising new structures, if any, were also relaxed in r²SCAN+rVV10, and count where it finds them clearly lower. A still lower one isn't ruled out. The spin isn't settled, since with no unpaired electrons the charge of 0 lies only about 0.03 eV higher than with two; and with one unpaired electron the charge of −1 lies only about 0.05 eV higher than with three; and with no unpaired electrons the charge of −2 lies only about 0.03 eV higher than with two; and with one unpaired electron the charge of −3 lies only about 0.03 eV higher than with three. That near the conduction-band bottom, and at so high a charge, (−2/−3) may not lie in the gap at all, given the error of the correction for the cell's size.", "These numbers aren't settled, and are only for information. With the Fermi level at the valence-band top, the formation energy came out at 4.60 eV at a charge of +2.", "At a charge of −4, where it isn't stable, the last carriers may be the band's own, which only so small a cell holds near the defect. The size correction reaches 2.5 eV, so the energy at a charge of −3 and −4 is less sure. The level (+1/0) lies inside r²SCAN's own valence band, and would leave the gap if it moved with that edge to HSE06's. The level (−2/−3) lies inside r²SCAN's own conduction band, and would leave the gap if it moved with that edge to HSE06's. The level (+1/0) lies so near the valence-band top that the charge +1 may not be stable. Each charge's spin was chosen at a k-point that splits degenerate levels, and in PBEsol unless another came close there, so a higher one may be the true one.", "The remaining notes are on the crystal's structure and ground state.", "At its size, the gap in r²SCAN+rVV10 is typically 20 to 40% too narrow, by our tests, and can be under half the real one."], "on_the_method": {"known_error": "This sort of defect wasn't checked systematically, but donors' levels deeper than 0.1 eV were 0.4 eV from measured ones on average, and anion vacancies' 0.6 eV; formation energies were 0.5 eV off for Schottky and Frenkel pairs, nearly all in halides, and a like calculation of neutral oxygen vacancies was 0.8 eV off."}}, "run_times": {"this_property": ["Our DFT code, r²SCAN single point, 2 runs (6 atoms): 5 s (98 k-points) and 9 s (432 k-points) on 4 vCPUs.", "Our DFT code, r²SCAN single point with band energies, 3 runs (6 atoms, 225 k-points): from 5 s (bands at 21 k-points) to 13 s (bands at 179 k-points) on 4 vCPUs (AMD EPYC), summing to 26 s.", "Our DFT code, HSE06 single point with band energies (6 atoms, 225 k-points, bands at 1 k-point): 59 s on 16 vCPUs (AMD EPYC).", "Our DFT code, HSE06 single point (6 atoms, 225 k-points): 38 s on 16 vCPUs (AMD EPYC).", "Our DFT code, r²SCAN single point with band energies (6 atoms, 225 k-points, bands at 4 k-points): 6 s on 4 vCPUs (AMD EPYC).", "Our DFT code, r²SCAN DFPT Γ-point phonons, permittivity and Born charges with their ground state (6 atoms, 225 k-points, further k-points of its own for the field's response): 25 s on 16 vCPUs (AMD EPYC).", "pydefect, finite-size charge corrections, 52 runs: 2 to 3 s each on 4 vCPUs, summing to 1.9 min.", "Its runs, timed or not, include those on the perfect crystal, and any on an element, but not those behind its hull of competing phases."]}}